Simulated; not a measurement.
{"formula": "ScNbPt2Sn2", "space_group": "Pmn2_1", "property": "infrared spectrum", "method": {"name": "r²SCAN, from the harmonic vibrations at Γ and the Born charges", "program": "dft", "known_error": "In our tests of r²SCAN on 200 measured infrared and Raman lines of 41 crystals, half of the frequencies were within 1.6% and nine in ten within 7%, soft ones worst, but no intensity was compared with a measurement."}, "notes": ["By symmetry, the optical modes are 6A2, seen in Raman spectra alone; and 11A1 + 5B1 + 11B2, seen in both Raman and infrared spectra.", "The lines are at their harmonic, transverse frequencies. Stability away from Γ wasn't calculated. Intensities are areas, averaged over directions and for a mole of the formula as it's written. A relative one has the largest as 100, and is null where symmetry forbids the line. Brackets give the direction of the field that is absorbed. Only the main shares of the kinetic energy are given.", "The values leave out spin–orbit coupling.", "The remaining notes are on the crystal's structure and ground state.", "In an intermetallic compound, boride, carbide or silicide of a transition metal, the gap in r²SCAN can be too wide as well as too narrow."], "caution": "The crystal's structure or ground state is in some doubt; see the notes after the results.", "values": {"infrared_active_lines": 27, "strongest_line_cm-1": 210, "its_intensity_km_per_mol": 196, "total_intensity_km_per_mol": 1270, "highest_polar_longitudinal_frequency_cm-1": 263, "lines": [{"frequency_cm-1": 76, "symmetry": "A2", "relative_intensity": null, "raman_active": true, "kinetic_energy": "Pt 68%, Sn 26%"}, {"frequency_cm-1": 77, "symmetry": "B1 (∥ a)", "relative_intensity": 0, "raman_active": true, "kinetic_energy": "Pt 69%, Sn 24%"}, {"frequency_cm-1": 87, "symmetry": "A1 (∥ c)", "relative_intensity": 1, "raman_active": true, "kinetic_energy": "Pt 54%, Sn 37%"}, {"frequency_cm-1": 87, "symmetry": "B2 (∥ b)", "relative_intensity": 4, "raman_active": true, "kinetic_energy": "Pt 54%, Sn 36%"}, {"frequency_cm-1": 97, "symmetry": "A2", "relative_intensity": null, "raman_active": true, "kinetic_energy": "Pt 69%, Sn 30%"}, {"frequency_cm-1": 98, "symmetry": "A1 (∥ c)", "relative_intensity": 0, "raman_active": true, "kinetic_energy": "Pt 67%, Sn 31%"}, {"frequency_cm-1": 117, "symmetry": "A1 (∥ c)", "relative_intensity": 1, "raman_active": true, "kinetic_energy": "Pt 80%, Sn 16%"}, {"frequency_cm-1": 119, "symmetry": "B2 (∥ b)", "relative_intensity": 0, "raman_active": true, "kinetic_energy": "Pt 47%, Sn 44%"}, {"frequency_cm-1": 123, "symmetry": "B2 (∥ b)", "relative_intensity": 0, "raman_active": true, "kinetic_energy": "Sn 52%, Pt 30%"}, {"frequency_cm-1": 135, "symmetry": "B2 (∥ b)", "relative_intensity": 0, "raman_active": true, "kinetic_energy": "Pt 71%, Sn 22%"}, {"frequency_cm-1": 141, "symmetry": "A1 (∥ c)", "relative_intensity": 1, "raman_active": true, "kinetic_energy": "Sn 66%, Nb 16%"}, {"frequency_cm-1": 146, "symmetry": "A2", "relative_intensity": null, "raman_active": true, "kinetic_energy": "Sn 47%, Pt 25%, Nb 21%"}, {"frequency_cm-1": 149, "symmetry": "A1 (∥ c)", "relative_intensity": 1, "raman_active": true, "kinetic_energy": "Sn 46%, Pt 36%"}, {"frequency_cm-1": 150, "symmetry": "B2 (∥ b)", "relative_intensity": 2, "raman_active": true, "kinetic_energy": "Pt 53%, Sn 32%"}, {"frequency_cm-1": 157, "symmetry": "B1 (∥ a)", "relative_intensity": 1, "raman_active": true, "kinetic_energy": "Sn 64%, Nb 26%"}, {"frequency_cm-1": 164, "symmetry": "A2", "relative_intensity": null, "raman_active": true, "kinetic_energy": "Sn 69%"}, {"frequency_cm-1": 165, "symmetry": "B2 (∥ b)", "relative_intensity": 54, "raman_active": true, "kinetic_energy": "Sn 64%, Pt 33%"}, {"frequency_cm-1": 171, "symmetry": "A1 (∥ c)", "relative_intensity": 38, "raman_active": true, "kinetic_energy": "Sn 68%, Pt 31%"}, {"frequency_cm-1": 174, "symmetry": "B1 (∥ a)", "relative_intensity": 77, "raman_active": true, "kinetic_energy": "Sn 62%, Pt 37%"}, {"frequency_cm-1": 177, "symmetry": "B2 (∥ b)", "relative_intensity": 30, "raman_active": true, "kinetic_energy": "Sn 61%, Pt 36%"}, {"frequency_cm-1": 177, "symmetry": "A1 (∥ c)", "relative_intensity": 44, "raman_active": true, "kinetic_energy": "Sn 59%, Pt 40%"}, {"frequency_cm-1": 189, "symmetry": "B1 (∥ a)", "relative_intensity": 77, "raman_active": true, "kinetic_energy": "Nb 56%, Pt 30%"}, {"frequency_cm-1": 199, "symmetry": "A1 (∥ c)", "relative_intensity": 74, "raman_active": true, "kinetic_energy": "Nb 73%"}, {"frequency_cm-1": 200, "symmetry": "A2", "relative_intensity": null, "raman_active": true, "kinetic_energy": "Nb 57%, Pt 21%"}, {"frequency_cm-1": 210, "symmetry": "B2 (∥ b)", "relative_intensity": 100, "raman_active": true, "kinetic_energy": "Nb 54%, Sc 21%"}, {"frequency_cm-1": 225, "symmetry": "B2 (∥ b)", "relative_intensity": 9, "raman_active": true, "kinetic_energy": "Nb 69%, Sn 21%"}, {"frequency_cm-1": 226, "symmetry": "A1 (∥ c)", "relative_intensity": 34, "raman_active": true, "kinetic_energy": "Nb 50%, Sc 31%"}, {"frequency_cm-1": 233, "symmetry": "B1 (∥ a)", "relative_intensity": 58, "raman_active": true, "kinetic_energy": "Sc 89%"}, {"frequency_cm-1": 235, "symmetry": "B2 (∥ b)", "relative_intensity": 16, "raman_active": true, "kinetic_energy": "Sc 70%, Nb 16%"}, {"frequency_cm-1": 242, "symmetry": "A1 (∥ c)", "relative_intensity": 1, "raman_active": true, "kinetic_energy": "Sc 60%, Nb 24%"}, {"frequency_cm-1": 245, "symmetry": "A2", "relative_intensity": null, "raman_active": true, "kinetic_energy": "Sc 76%"}, {"frequency_cm-1": 247, "symmetry": "A1 (∥ c)", "relative_intensity": 12, "raman_active": true, "kinetic_energy": "Sc 75%"}, {"frequency_cm-1": 262, "symmetry": "B2 (∥ b)", "relative_intensity": 10, "raman_active": true, "kinetic_energy": "Sc 75%, Sn 17%"}]}, "structure": {"cell": {"a": 4.45, "b": 8.914, "c": 6.298}, "sites": [["Sc", "2a", 0, 0.1229, 0], ["Nb", "2a", 0, 0.6254, 0.009], ["Pt", "2a", 0, 0.3842, 0.2664], ["Pt", "2a", 0, 0.865, 0.2437], ["Sn", "2a", 0, 0.1219, 0.4953], ["Sn", "2a", 0, 0.6292, 0.5146]], "relaxed_in": "r²SCAN", "starting_structure": "a calculated one from the Open Quantum Materials Database"}, "ground_state": {"method": "r²SCAN", "program": "dft", "energy_above_hull_meV_per_atom": 14, "magnetic_order": "none"}, "notes_on_the_results": {"notes": ["The Born charges, as means over directions and each element's atoms, are 2.58 for Sc, 2.50 for Nb, −4.08 for Pt and 1.54 for Sn. A line's dipole needn't follow from the mean Born charges, since their principal values run from 1.85 to 2.98 for Nb and from 1.21 to 1.93 for Sn.", "The remaining notes are on the crystal's structure and ground state.", "The crystal lies 14 meV per atom above another structure of this formula, one from our own calculations in space group I-42d."]}, "run_times": {"this_property": ["r²SCAN DFPT Γ-point phonons, permittivity and Born charges with their ground state (12 atoms, 96 k-points, further k-points of its own for the field's response): 2.0 min on 16 vCPUs (Intel Xeon)."]}}